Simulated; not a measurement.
{"formula": "Sr3Ga3NbSi2O14", "space_group": "P321", "property": "large polarons", "method": {"name": "r²SCAN, by Fröhlich's model and Feynman's solution of it, from the band masses, the Born charges and the vibrations at Γ", "program": "dft", "known_error": "In our tests on six simple semiconductors and halides, the electrons' coupling lay within 20% of the value that follows from measurements in five (listed by Devreese, arXiv:cond-mat/0004497) and was half of it in CuCl (whose measured phonon we took from memory), and holes, edges of d or f bands and compounds of Pb, Bi or Po weren't tested."}, "notes": ["Masses are in electron masses, at the polar phonons' energy from each band edge, and α is the Fröhlich coupling. The model leaves out short-range forces, which can trap a carrier whatever its α.", "Here k is in the reciprocal vectors of the cell that is given.", "The remaining notes are on the crystal's structure and ground state.", "In a wide-gap oxide of Ti, V, Nb, Ta, Mo or W, the gap in r²SCAN is typically 0 to 15% below the measured edge of absorption, by our tests."], "caution": "The crystal's structure or ground state is in some doubt; see the notes after the results.", "structure": {"cell": {"a": 8.3, "c": 5.081}, "sites": [["Sr", "3e", 0.4281, 0, 0], ["Ga", "3f", 0.746, 0, 0.5], ["Nb", "1a", 0, 0, 0], ["Si", "2d", "1/3", "2/3", 0.464], ["O", "2d", "1/3", "2/3", 0.7782], ["O", "6g", 0.0941, 0.2217, 0.7682], ["O", "6g", 0.1668, 0.6927, 0.3305]], "relaxed_in": "r²SCAN", "starting_structure": "a calculated one from the Materials Project"}, "values": {"electron_frohlich_coupling": 5.07, "electron_polaron_binding_meV": 305, "electron_polaron_mass_m_e": null, "hole_frohlich_coupling": null, "hole_polaron_binding_meV": null, "hole_polaron_mass_m_e": null, "mean_longitudinal_polar_phonon_meV": 55}, "ground_state": {"method": "r²SCAN", "program": "dft", "energy_above_hull_meV_per_atom": 0, "magnetic_order": "none"}, "notes_on_the_results": {"notes": ["ε∞ is 3.30 and ε₀ is 14.4, and 1/ε∞ − 1/ε₀, as a mean over directions, is 0.232. The longitudinal polar modes that screen most lie between 23 and 119 meV. One mean stands for them only roughly.", "Electrons, at Γ: the conductivity mass is 1.5, and α uses ⟨√m⟩² = 1.8. Summed over the polar modes, α is 5.07, and with a mean phonon of 56 meV the length √(ħ/2mω) is 6.2 Å. The polaron is bound by 305 meV, and its mass is 9.8. With the band's anisotropy, the coupling adds to the polaron's mass, to first order, as α = 7.13 would in a round band. By direction and band, the masses run from about 0.56 to 4.5 or more, so one mass stands for them only roughly. The polaron's mass counts as no value, since at so strong a coupling it rises steeply with any error in α, and the carrier may trap itself.", "Holes, at a point near k = (0, 0, 0.33): the conductivity mass is 4.2, and α uses ⟨√m⟩² = 4.7. Summed over the polar modes, α is 8.29, and with a mean phonon of 56 meV the length √(ħ/2mω) is 3.8 Å. The polaron is bound by 566 meV, and its mass is 220. With the band's anisotropy, the coupling adds to the polaron's mass, to first order, as α = 10.33 would in a round band. By direction and band, the masses run from about 1.9 to 9.6 or more, so one mass stands for them only roughly. The polaron's binding and mass are unsure, since so strongly coupled a carrier may well trap itself and hop, which a large polaron's model doesn't describe. The conductivity mass and the polaron's mass are unsure, since they depend on how the band is interpolated and averaged between the calculated directions. None of these numbers for the holes counts as a value, since in r²SCAN another valley at M, or a flat stretch of the band, lies within 0.05 eV of their edge, and the model leaves that out.", "Each band within 0.12 eV of an edge is calculated out to 0.4 Å⁻¹ from it, and interpolated smoothly between the calculated directions. The conductivity mass is from the carriers' mean squared speed in those bands, by Boltzmann's weights. Their kT is set to two fifths of the phonons' energy, so that a parabolic band's current would be carried at that energy.", "For the coupling and the range of masses, a band is taken as a parabola in each direction, which understates α and the polaron's mass where it flattens further out. Where it doesn't reach the phonons' energy, the parabola is fitted where it comes nearest to that, and is rough. In the coupling, a split-off band counts by its Boltzmann factor at 300 K, or is left out if it's over 0.04 eV away and flat in some direction. A polaron's mass is the conductivity mass times the factor that Feynman's whole solution gives for the ellipsoid that best fits its band.", "The remaining notes are on the crystal's structure and ground state.", "Learned potentials relaxed some other structures of this formula and put them higher, and DFT didn't calculate them, so one may still be lower."]}, "run_times": {"this_property": ["r²SCAN DFPT Γ-point phonons, permittivity and Born charges with their ground state (23 atoms, 36 k-points, further k-points of its own for the field's response): 52 s on 16 vCPUs (AMD EPYC).", "r²SCAN single point with band energies, 4 runs (23 atoms, 36 k-points): from 10 s (bands at 28 k-points) to 17 s (bands at 71 k-points) on 16 vCPUs, summing to 55 s.", "r²SCAN single point with band energies (23 atoms, 36 k-points, bands at 1 k-point): 16 s on 4 vCPUs (Intel Xeon).", "Together these used 30 vCPU-minutes."]}}